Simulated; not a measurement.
{"formula": "YNiSi3", "space_group": "Cmmm", "property": "relaxed structure and ground state", "method": {"name": "vdW-DF2", "program": "VASP 6.6.1", "in_general": "The crystal is relaxed with density functional theory in VASP, a plane-wave PAW code, using vdW-DF2, a nonlocal van der Waals functional, with spin. DFT starts from a learned potential's guess (PET-MAD or PET-OMat) where that lies near the starting structure, and from the starting structure too where the guess goes far. A few collinear magnetic orders are tried wherever a moment survives, and the relaxation keeps the starting symmetry unless such an order lowers it. All this is at 0 K, for perfectly ordered crystals, without zero-point energy, spin–orbit coupling or a Hubbard U. VASP gives the energies, forces and stresses, and our own optimiser moves the atoms and the cell, with the stress corrected for the finite cutoff."}, "values": {"volume_Å3_per_atom": 17.54, "density_g_per_cm3": 4.39, "formation_energy_eV_per_atom": -0.442, "band_gap_eV": 0.0, "magnetic_order": "none"}, "structure": {"cell": {"a": 4.037, "b": 21.297, "c": 4.08}, "sites": [["Y", "4i", 0, 0.1691, 0], ["Ni", "4j", 0, 0.3907, 0.5], ["Si", "4i", 0, 0.444, 0], ["Si", "4j", 0, 0.056, 0.5], ["Si", "4j", 0, 0.2821, 0.5]], "relaxed_in": "vdW-DF2", "starting_structure": "a calculated one from the Materials Project", "before_relaxation": {"space_group": "Cmmm", "cell": {"a": 3.916, "b": 20.938, "c": 3.96}, "sites": [["Y", "4i", 0, 0.1688, 0], ["Ni", "4j", 0, 0.3902, 0.5], ["Si", "4i", 0, 0.4438, 0], ["Si", "4j", 0, 0.0562, 0.5], ["Si", "4j", 0, 0.2825, 0.5]]}}, "notes_on_the_results": {"notes": ["Relaxed YNiSi₃: space group Cmmm, 10 atoms in the primitive cell, 17.54 Å³ per atom, 4.39 g/cm³", "Neighbours: Y has 10 Si at 3.05 to 3.16 Å and 4 Ni at 3.14 Å. Ni has 5 Si (1 at 2.31, 2 at 2.32 and 2 at 2.33 Å) and 4 Y at 3.14 Å. Si1 has 2 Ni at 2.33 Å, 1 Si at 2.39 Å and 2 Y at 3.14 Å [4 more Si at 2.87 Å]. Si2 has 2 Ni at 2.32 Å, 1 Si at 2.39 Å and 2 Y at 3.16 Å [4 more Si at 2.87 Å]. Si3 has 1 Ni at 2.31 Å, 2 Si at 2.44 Å and 6 Y (4 at 3.05 and 2 at 3.15 Å). The shortest Y–Y distance is 3.99 Å.", "Formation energy: −0.442 eV per atom, from hcp Y (space group P6_3/mmc), ferromagnetic fcc Ni (space group Fm-3m) and Si (space group Fd-3m).", "Magnetism: no moments. No lower state came from starting with parallel or opposed spins.", "Band gap (vdW-DF2): none, so it is a metal. Its electrons could fill whole bands, but these overlap the next by at least 1.82 eV. The density of states at the Fermi level, averaged over about 0.1 eV, is 0.27 per eV per atom."]}, "run_times": {"this_calculation": ["VASP, vdW-DF2 single point, 8 runs (10 atoms): from 86 s (160 k-points, light settings) to 38 min (160 k-points, spin-polarised, light settings) on 16 vCPUs, summing to 80 min.", "VASP, vdW-DF2 single point, 4 runs (20 atoms, spin-polarised, light settings): from 6.4 min to 23 min (both of those: 80 k-points) on 32 vCPUs (AMD EPYC), summing to 44 min.", "The learned potential PET-OMat, finite-difference Hessian to precondition DFT's relaxation, 2 runs (10 atoms): 11 s each on 4 vCPUs (AMD EPYC).", "VASP, vdW-DF2 relaxation, 2 runs (10 atoms, 4 steps): 6.1 min (120 k-points) and 16 min (280 k-points) on 16 vCPUs (AMD EPYC).", "VASP, vdW-DF2 single point with band energies (10 atoms, 240 k-points, bands at 125 k-points): 33 min on 16 vCPUs (AMD EPYC).", "Together these used 59 vCPU-hours."]}}